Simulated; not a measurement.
{"formula": "Cu11Mg4O15", "space_group": "Pmm2", "property": "magnetic ground state among collinear orders", "method": {"name": "r²SCAN+U (U = 3 eV on Cu)", "program": "dft", "known_error": "It can choose the wrong order, or give one to a crystal that really has none, and on three antiferromagnets of divalent Cu in our tests, r²SCAN with a U made the strongest coupling 1.3 to 1.9 times the measured one. Its competing phases and elements may have used any of our builds. Put on one zero, their energies agreed within 0.13 meV per atom in nine of ten, but about one magnetic run in fifty ended in another state."}, "notes": ["The moments are spins alone, and a site's is that within a sphere whose radius is about 0.4 of its atom's shortest bond.", "A label such as Cu1 counts that element's sites, in the structure's order.", "In our tests on ten oxides and oxychlorides of divalent Cu, the gap in r²SCAN with a U missed measured ones by 0.4 eV on average, and was from 1.0 too narrow to 0.4 too wide."], "caution": "Some of these results are doubtful; see the notes after them.", "structure": {"cell": {"a": 3.981, "b": 9.377, "c": 15.952}, "sites": [["Cu", "1a", 0, 0, 0], ["Cu", "1a", 0, 0, 0.2008], ["Cu", "2g", 0, 0.3359, 0.4387], ["Cu", "2g", 0, 0.3375, 0.0383], ["Cu", "2g", 0, 0.3366, 0.2392], ["Cu", "2g", 0, 0.336, 0.6383], ["Cu", "2g", 0, 0.337, 0.8375], ["Cu", "2h", 0.5, 0.1637, 0.5086], ["Cu", "2h", 0.5, 0.1634, 0.708], ["Cu", "2h", 0.5, 0.1655, 0.1099], ["Cu", "2h", 0.5, 0.1649, 0.3101], ["Cu", "2h", 0.5, 0.1643, 0.9082], ["Mg", "1a", 0, 0, 0.4], ["Mg", "1a", 0, 0, 0.5993], ["Mg", "1a", 0, 0, 0.7989], ["Mg", "1d", 0.5, 0.5, 0.148], ["Mg", "1d", 0.5, 0.5, 0.348], ["Mg", "1d", 0.5, 0.5, 0.5474], ["Mg", "1d", 0.5, 0.5, 0.7467], ["Mg", "1d", 0.5, 0.5, 0.947], ["O", "1b", 0, 0.5, 0.1654], ["O", "1b", 0, 0.5, 0.3658], ["O", "1b", 0, 0.5, 0.5656], ["O", "1b", 0, 0.5, 0.7645], ["O", "1b", 0, 0.5, 0.9645], ["O", "1c", 0.5, 0, 0.1831], ["O", "1c", 0.5, 0, 0.3822], ["O", "1c", 0.5, 0, 0.5818], ["O", "1c", 0.5, 0, 0.7816], ["O", "1c", 0.5, 0, 0.9827], ["O", "2g", 0, 0.154, 0.4979], ["O", "2g", 0, 0.1537, 0.697], ["O", "2g", 0, 0.1582, 0.3014], ["O", "2g", 0, 0.1549, 0.8951], ["O", "2g", 0, 0.1584, 0.0989], ["O", "2h", 0.5, 0.346, 0.0497], ["O", "2h", 0.5, 0.3462, 0.8495], ["O", "2h", 0.5, 0.346, 0.2499], ["O", "2h", 0.5, 0.3461, 0.4501], ["O", "2h", 0.5, 0.346, 0.6496]], "relaxed_in": "r²SCAN+U (U = 3 eV on Cu)", "starting_structure": "a calculated one from the Materials Project"}, "values": {"magnetic_order": "antiferromagnetic", "kind_of_order_is_decided_in_this_method": true, "net_moment_μB_per_formula_unit": 0.0, "site_moments_μB": {"Cu1": [0.69, -0.69], "Cu2": [0.69, -0.69], "Cu3": [0.64, -0.64], "Cu4": [0.63, -0.63], "Cu5": [0.64, -0.64], "Cu6": [0.64, -0.64], "Cu7": [0.63, -0.63], "Cu8": [0.64, -0.64], "Cu9": [0.64, -0.64], "Cu10": [0.65, -0.65], "Cu11": [0.63, -0.63], "Cu12": [0.65, -0.65], "O1": [0.14, -0.14], "O2": [0.14, -0.14], "O3": [0.14, -0.14], "O4": [0.13, -0.13], "O5": [0.13, -0.13], "O6": [0.14, -0.14], "O7": [0.14, -0.14], "O8": [0.14, -0.14], "O9": [0.14, -0.14], "O10": [0.14, -0.14], "O11": [0.06, -0.06], "O12": [0.06, -0.06], "O13": [0.04, -0.04], "O14": [0.04, -0.04], "O16": [0.06, -0.06], "O17": [0.06, -0.06], "O18": [0.06, -0.06], "O19": [0.06, -0.06], "O20": [0.06, -0.06]}, "list_of_orders": [{"order": "the ground state's order (spins opposed in half of the Cu3–Cu8 pairs at 2.81 Å, none of the Cu9–Cu9 pairs at 3.10 Å, none of the Cu11–Cu8 pairs at 3.18 Å, none of the Cu6–Cu7 pairs at 3.19 Å, all of the Cu1–Cu1 pairs at 3.97 Å, all of the Cu2–Cu2 pairs at 3.97 Å and all of the Cu3–Cu3 pairs at 3.97 Å)", "energy_meV_per_magnetic_atom": -75}, {"order": "spins opposed in half of the Cu3–Cu8 pairs at 2.81 Å, all of the Cu9–Cu9 pairs at 3.10 Å, all of the Cu11–Cu8 pairs at 3.18 Å, none of the Cu6–Cu7 pairs at 3.19 Å, all of the Cu1–Cu1 pairs at 3.97 Å, all of the Cu2–Cu2 pairs at 3.97 Å and all of the Cu3–Cu3 pairs at 3.97 Å", "energy_meV_per_magnetic_atom": -72}, {"order": "spins opposed in half of the Cu3–Cu8 pairs at 2.81 Å, none of the Cu9–Cu9 pairs at 3.10 Å, all of the Cu11–Cu8 pairs at 3.18 Å, none of the Cu6–Cu7 pairs at 3.19 Å, all of the Cu1–Cu1 pairs at 3.97 Å, all of the Cu2–Cu2 pairs at 3.97 Å and all of the Cu3–Cu3 pairs at 3.97 Å", "energy_meV_per_magnetic_atom": -72}, {"order": "spins opposed in half of the Cu3–Cu8 pairs at 2.81 Å, all of the Cu9–Cu9 pairs at 3.10 Å, all of the Cu11–Cu8 pairs at 3.18 Å, all of the Cu6–Cu7 pairs at 3.19 Å, all of the Cu1–Cu1 pairs at 3.97 Å, all of the Cu2–Cu2 pairs at 3.97 Å and all of the Cu3–Cu3 pairs at 3.97 Å", "energy_meV_per_magnetic_atom": -69}, {"order": "parallel spins", "energy_meV_per_magnetic_atom": 0}]}, "ground_state": {"method": "r²SCAN+U", "program": "dft", "energy_above_hull_meV_per_atom": 34}, "notes_on_the_results": {"notes": ["By their coarse meshes of k-points, the list's energies can be several meV off.", "Spins are opposed in half of the Cu3–Cu8 pairs at 2.80 Å and in half of the Cu6–Cu9 pairs at 2.80 Å. The pairs that O bridges at over 140° are Cu–O–Cu at 3.98 Å (164 to 171°) and 4.09 Å (159 to 162°), all opposed; and Cu–O–Cu at 4.42 Å (164 to 165°) and 4.46 Å (164 to 165°), all parallel.", "This is the lowest state found from 52 collinear starts. The list's distances and energies, per Cu, are from rougher runs with fewer k-points, on the structure relaxed from parallel spins. With the two compared states relaxed and with the full k-points, this state lies 81 meV per Cu below parallel spins. The list leaves out further states, from −70 up.", "The electrons with a U may settle in several states, and this is the lowest that a search found in this cell."]}}